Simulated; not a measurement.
{"material": "amorphous Si₇₇N₂₃ at 2.402 g/cm³", "nominal_atomic_percent": {"N": 23.0, "Si": 77.0}, "how_its_cells_were_made": "Learned potentials (NEPs) cooled 6 melts of about 100 atoms (starting temperature 2800 to 3200 K) at 4.9 to 5.5 K/ps, at the stated density. Of several coolings of each, the amorphous one of lowest energy was annealed by the learned potential PET-MAD. The amorphous ones were 5 from NEP89 and 1 from the NEP fitted to PBEsol. VASP, in r²SCAN+rVV10 without spin, then relaxed each glass's atoms at 0 K. Springs hindered gas molecules from forming while it was hot. The density is an input. So fast a quench leaves far more dangling bonds than a real film has, and the composition may really crystallise or unmix.", "cell": "Number 1 of 6. One cell's values scatter about the glass's.", "atoms_in_the_cell": {"N": 22, "Si": 75}, "structure": {"method": "A learned potential's quench, last relaxed in r²SCAN+rVV10 by our DFT code.", "cubic_cell_side_angstrom": 11.862, "positions_angstrom": {"N": [[2.95, 3.71, 0.64], [0.28, 10.13, 3.83], [5.84, 7.23, 1.84], [6.44, 10.12, 5.49], [0.77, 7.35, 4.54], [0.8, 7.73, 2.11], [8.7, 9.89, 4.6], [8.01, 9.07, 1.96], [8.21, 6.4, 2.58], [0.19, 3.1, 1.65], [10.32, 7.18, 0.64], [4.4, 4.73, 2.79], [1.67, 5.09, 2.84], [0.84, 0.41, 1.93], [10.69, 5.33, 2.74], [4.24, 6.16, 0.33], [10.2, 8.17, 3.2], [0.57, 5.6, 0.4], [10.06, 10.98, 2.3], [2.48, 2.47, 3.21], [11.5, 1.27, 3.89], [3.38, 7.31, 3.05]], "Si": [[11.81, 3.06, 6.83], [8.95, 11.75, 1.13], [10.17, 4.46, 7.91], [11.08, 6.14, 9.31], [7.83, 9.84, 0.4], [3.92, 8.2, 6.42], [8.94, 11.22, 7.63], [2.29, 11.34, 7.6], [4.95, 1.06, 11.77], [11.44, 8.13, 7.92], [0.85, 1.92, 2.77], [0.24, 4.79, 1.92], [7.45, 5.96, 10.5], [6.7, 2.38, 9.15], [9.32, 0.71, 10.82], [0.64, 4.81, 10.73], [5.57, 10.51, 9.54], [2.67, 5.46, 9.16], [3.2, 11.66, 5.45], [4.88, 2.79, 7.72], [1.63, 4.97, 6.79], [9.84, 6.77, 2.24], [1.1, 0.67, 0.23], [4.92, 8.46, 8.51], [11.67, 2.7, 11.81], [7.65, 4.8, 3.02], [7.49, 3.29, 1.11], [3.54, 11.62, 9.6], [0.1, 6.66, 6.01], [0.22, 7.31, 0.55], [2.91, 3.95, 2.39], [11.54, 11.56, 3.01], [4.09, 10.34, 1.34], [3.8, 1.45, 3.89], [5.63, 9.46, 11.62], [7.88, 11.17, 5.47], [3.95, 5.83, 5.95], [1.79, 9.09, 7.09], [4.75, 5.11, 8.0], [5.42, 4.66, 4.25], [5.54, 2.51, 5.29], [10.45, 2.31, 4.86], [7.37, 1.23, 2.31], [2.93, 2.14, 11.67], [5.84, 3.16, 11.23], [3.57, 9.06, 3.27], [2.65, 7.87, 9.16], [4.76, 9.95, 5.11], [1.8, 9.93, 4.73], [9.16, 9.1, 10.31], [7.47, 0.11, 9.33], [7.83, 1.51, 4.63], [9.14, 8.88, 7.95], [9.77, 4.43, 3.99], [5.1, 0.48, 2.15], [6.46, 6.67, 8.47], [2.95, 2.01, 9.24], [7.38, 8.72, 4.95], [9.32, 2.99, 11.41], [4.41, 6.33, 2.09], [11.83, 8.46, 3.44], [1.76, 6.76, 3.21], [8.42, 3.95, 9.46], [0.86, 1.31, 8.15], [3.88, 4.69, 11.39], [7.97, 7.26, 6.7], [7.17, 7.77, 2.73], [10.87, 0.09, 9.07], [9.28, 9.61, 3.03], [2.43, 10.72, 11.48], [9.72, 5.74, 5.99], [1.29, 8.78, 10.88], [9.55, 6.96, 10.94], [5.73, 7.09, 0.06], [11.37, 9.74, 9.73]]}}, "density": {"method": "It's an input.", "g_per_cm3": 2.4}, "pressure": {"method": "The static pressure at that density, in r²SCAN+rVV10 by our DFT code.", "known_error": "It was within 1.5 GPa of VASP's in 19 films. It depends on the quench, and isn't a prediction of a deposited film's stress.", "gpa": -2.3}, "thermal_conductivity": {"method": "Calculated by the harmonic theory of Allen and Feldman, in r²SCAN+rVV10 without spin, by our plane-wave PAW DFT code. That relaxed the cell's atoms again at its volume, to 0.003 eV/Å, and found its force constants by perturbation theory, at 500 eV and the k-point (¼, ¼, ¼). They were interpolated to 4×4×4 wavevectors. The long-ranged forces of the Born charges are left out in this cell, where the filled and empty levels at that k-point, which may be a defect's, lie within 0.5 eV, and the levels there are smeared by 0.05 eV. A mode's diffusivity sums its couplings to the others by the heat flux, and we gave that sum's delta function a Gaussian's standard deviation of 1.3 meV, which is four spacings of the lower half of the modes. The modes have Bose–Einstein statistics, and the structure is frozen at every temperature. Anharmonicity, the long free paths of sound waves, any electrons' heat and a film's interfaces are left out.", "known_error": "It failed its check, and can read far too low. For 17 films of silicon nitride, silicon and carbon at room temperature, it gave a median 0.7 of the measured value, and 0.4 to 1.0 for eight in ten. It told them apart no better than one constant does. Hydrogenated silicon came out at a third of the measured value, and a bulk diamond-like carbon at under a tenth. Three carbon films read 0.8 to 1.5 at room temperature, and 0.4 to 0.9 at 100 K.", "cautions": ["Some of these results are doubtful; see the notes after them."], "at_300_k_w_per_m_k": 0.787, "along_x_y_and_z_at_300_k_w_per_m_k": [0.872, 0.827, 0.663], "by_temperature_w_per_m_k": {"100 K": 0.43, "150 K": 0.59, "200 K": 0.688, "250 K": 0.748, "300 K": 0.787, "400 K": 0.832, "500 K": 0.856, "600 K": 0.87}, "notes_on_the_results": {"cautions": ["In this cell, halving or doubling the Gaussian changes the value at 100 K by 17%."]}}, "run_times": ["r²SCAN+rVV10 relaxation, perturbation theory and Allen–Feldman sums in our DFT code (97 atoms): 385 s on 16 vCPUs (AMD EPYC)."]}